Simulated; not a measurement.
{"formula": "ZrIr", "space_group": "Pm-3m", "property": "relaxed structure and ground state", "method": {"name": "B3LYP", "program": "dft", "in_general": "The crystal is relaxed with density functional theory in a plane-wave PAW code, using B3LYP, a hybrid functional that was fitted to molecules, with a fifth of exact exchange, with spin. DFT starts from a learned potential's guess (PET-MAD or PET-OMat) where that lies near the starting structure, and from the starting structure too where the guess goes far. A few collinear magnetic orders are tried wherever a moment survives, and the relaxation keeps the starting symmetry unless such an order lowers it. All this is at 0 K, for perfectly ordered crystals, without zero-point energy, spin–orbit coupling, a Hubbard U or long-range dispersion forces. Here r²SCAN relaxes each crystal first and searches its magnetic orders. B3LYP then relaxes it again on a coarser k-mesh, and its energy is corrected to the usual mesh by the change that r²SCAN shows between the two. In HSE06, where we tested it, that leaves an error of about 2 meV per atom in an insulator, and up to 20 in a metal. Where both functionals give a crystal no moments and a gap of over 0.15 eV, and r²SCAN shows that the coarser mesh displaces its structure, that is corrected in the same way."}, "notes": ["B3LYP began from r²SCAN's result, and ran on a coarser k-mesh. Its energy is corrected to the usual mesh by the change that r²SCAN shows between the two, which in a metal leaves it uncertain by 5 to 20 meV per atom."], "structure": {"cell": {"a": 3.326}, "sites": [["Zr", "1a", 0, 0, 0], ["Ir", "1b", 0.5, 0.5, 0.5]], "relaxed_in": "B3LYP", "starting_structure": "a calculated one from the Materials Project", "before_relaxation": {"space_group": "Pm-3m", "cell": {"a": 3.317}, "sites": [["Zr", "1a", 0, 0, 0], ["Ir", "1b", 0.5, 0.5, 0.5]]}}, "values": {"volume_Å3_per_atom": 18.4, "density_g_per_cm3": 12.79, "formation_energy_eV_per_atom": -0.979, "band_gap_eV": 0.0, "magnetic_order": "ferromagnetic", "net_spin_moment_μB_per_formula_unit": 0.21, "largest_atomic_spin_moment_μB": 0.2}, "notes_on_the_results": {"notes": ["Relaxed ZrIr: space group Pm-3m, 2 atoms in the primitive cell, 18.40 Å³ per atom, 12.79 g/cm³", "Neighbours: Zr has 8 Ir at 2.88 Å and 6 Zr at 3.33 Å. Ir has 8 Zr at 2.88 Å and 6 Ir at 3.33 Å.", "Formation energy: −0.979 eV per atom, from hcp Zr (space group P6_3/mmc) and fcc Ir (space group Fm-3m).", "Magnetism: ferromagnetic, with a net moment of 0.21 μB per formula unit (μ₀M = 0.068 T). The moments within atomic spheres, whose radii are about 0.4 of each atom's shortest bond and so grow with it, are Ir 0.20 μB. r²SCAN gives smaller moments or none. These came from a start with parallel high spins in B3LYP, which ended 6 meV per atom below its run from r²SCAN's state, before any atom moved. Opposed spins of that size weren't tried, so they may lie lower.", "r²SCAN had relaxed the crystal to 17.86 Å³ per atom.", "Band gap (B3LYP): none, so it is a metal."]}, "run_times": {"this_calculation": ["The learned potential PET-MAD, first guess at the structure, which DFT may not use (2 atoms): 11 s on 4 vCPUs (Intel Xeon).", "r²SCAN single point, 18 runs: from 3 s (2 atoms, 1,372 k-points, spin-polarised) to 13 s (4 atoms, 1,024 k-points, spin-polarised, light settings) on 4 vCPUs (AMD EPYC), summing to 1.9 min.", "r²SCAN relaxation, 6 runs (2 atoms): from 5 s (2,916 k-points, 5 steps) to 27 s (5,488 k-points, spin-polarised, 5 steps) on 4 vCPUs (AMD EPYC), summing to 94 s.", "B3LYP single point, 3 runs (2 atoms, 1,372 k-points): from 29 s to 2.5 min (spin-polarised) on 16 vCPUs, summing to 5.3 min.", "B3LYP relaxation, 2 runs (2 atoms, 1,372 k-points, 5 steps): 99 s and 6.0 min (spin-polarised) on 16 vCPUs.", "Together these used 3.7 vCPU-hours."]}}